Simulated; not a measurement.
{"formula": "Y6Mg5Zn", "space_group": "Cmmm", "property": "surface energy and work function", "of": {"face": "(1 0 0)", "termination": "Y6Mg5Zn, with Y6Mg5Zn at 2.66 Å beneath it as cut"}, "method": {"name": "r²SCAN on a slab", "program": "dft", "known_error": "In our r²SCAN tests, work functions were 0.2 eV too low on average and up to 0.7 (37 faces of 16 crystals), and five elements' mean surface energies within 21% of measurement; compounds' are untested."}, "notes": ["The surface stress is rough: in our test on one face of a metal, it went from 0.8 to 1.9 N/m with the mesh and the thickness.", "The cut breaks 16.5 Y–Mg (3.24 to 3.32 Å), 6.6 Y–Y (3.70 Å), 3.3 Mg–Mg (3.62 to 3.71 Å) and 3.3 Y–Zn (3.21 Å) bonds per nm², for the two new faces together.", "The slab is bare and stoichiometric. A learned potential (PET-OMat) chose its cut and starting positions, from which r²SCAN relaxed it. A reconstruction may have been missed, and no other thickness was tried."], "structure": {"cell": {"a": 5.324, "b": 16.002, "c": 7.56}, "sites": [["Y", "4k", 0, 0, 0.262], ["Y", "8n", 0, 0.3395, 0.2565], ["Mg", "2b", 0.5, 0, 0], ["Mg", "4i", 0, 0.1693, 0], ["Mg", "4j", 0, 0.1734, 0.5], ["Zn", "2c", 0.5, 0, 0.5]], "relaxed_in": "r²SCAN", "starting_structure": "a calculated one from the Alexandria database", "slab": {"atoms": 48, "thickness_A": 10.6, "surface_cell": {"a": 7.56, "b": 16.0, "gamma": 90.0}}}, "values": {"surface_energy_J_per_m2": 1.03, "work_function_eV": 3.59, "tensile_surface_stress_averaged_over_directions_N_per_m": 0.4, "outer_atoms_move_out_from_slab_middle_A": {"Mg": {"least": -0.24, "greatest": 0.36}, "Y": {"least": -0.22, "greatest": -0.08}, "Zn": -0.61}}, "ground_state": {"method": "r²SCAN", "program": "dft", "energy_above_hull_meV_per_atom": 14, "magnetic_order": "none"}, "run_times": {"this_property": ["The learned potential PET-OMat, first guess at the structure, which DFT may not use (12 atoms): 9 s on 4 vCPUs (AMD EPYC).", "The learned potential PET-OMat, screening and relaxations of candidate slabs, 3 runs (at most 112 atoms): from 29 s (1 face) to 3.3 min (14 faces) on 16 vCPUs (AMD EPYC), summing to 4.6 min.", "r²SCAN relaxation in a fixed cell, 3 runs (cell with vacuum): from 28 s (24 atoms, 35 k-points, 5 steps) to 1.7 min (48 atoms, 15 k-points, 6 steps) on 16 vCPUs (Intel Xeon), summing to 3.4 min.", "r²SCAN single point, 6 runs: from 22 s (24 atoms, 88 k-points, cell with vacuum) to 2.9 min (12 atoms, 800 k-points) on 16 vCPUs, summing to 7.2 min.", "Together these used 4.1 vCPU-hours.", "These runs were for 3 cuts of its faces together."]}}